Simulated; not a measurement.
{"formula": "Ba3LaS4", "space_group": "Cmmm", "property": "electric field gradients and quadrupole couplings", "method": {"name": "r²SCAN+rVV10", "program": "dft", "known_error": "In our tests on 74 crystals, 83 quadrupole couplings of various elements lay typically 10% from the measured ones, and within 25% four times in five, though small ones can be far off."}, "notes": ["The gradients are for atoms at rest. Vzz is the tensor's principal value of largest size. A coupling is the size of eQVzz/h, for the isotope's tabulated quadrupole moment Q (Stone, IAEA, INDC(NDS)-0833, 2021). A site's number counts its element's sites in the structure's order."], "caution": "Some of these results are doubtful; see the notes after them.", "values": {"sites": {"Ba1": {"Vzz_1e21_V_per_m2": -2.57, "asymmetry": 0.55, "isotope": "137Ba", "quadrupole_coupling_size_MHz": 14.6, "highest_NQR_line_MHz": 7.68}, "Ba2": {"Vzz_1e21_V_per_m2": 3.89, "asymmetry": 1.0, "isotope": "137Ba", "quadrupole_coupling_size_MHz": 22.2, "highest_NQR_line_MHz": 12.8}, "La": {"Vzz_1e21_V_per_m2": 2.76, "asymmetry": 0.5, "Vzz_axis": "along a", "isotope": "139La", "quadrupole_coupling_size_MHz": 13.7, "highest_NQR_line_MHz": 2.87}, "S1": {"Vzz_1e21_V_per_m2": -1.83, "asymmetry": 0.12, "isotope": "33S", "quadrupole_coupling_size_MHz": 3.08, "highest_NQR_line_MHz": 1.54}, "S2": {"Vzz_1e21_V_per_m2": 1.76, "asymmetry": 0.13, "isotope": "33S", "quadrupole_coupling_size_MHz": 2.95, "highest_NQR_line_MHz": 1.48}}}, "structure": {"cell": {"a": 8.86, "b": 12.466, "c": 4.385}, "sites": [["Ba", "2a", 0, 0, 0], ["Ba", "4f", 0.25, 0.25, 0.5], ["La", "2b", 0.5, 0, 0], ["S", "4h", 0.2686, 0, 0.5], ["S", "4i", 0, 0.2619, 0]], "relaxed_in": "r²SCAN+rVV10", "starting_structure": "a calculated one from the Alexandria database"}, "ground_state": {"method": "r²SCAN+rVV10", "program": "dft", "energy_above_hull_meV_per_atom": 33, "magnetic_order": "none"}, "notes_on_the_results": {"notes": ["At Ba1, Ba2, S1 and S2, a coarser mesh of k-points may change the gradient by up to a quarter, or by 0.04 × 10²¹ V/m² where it is small.", "Where the asymmetry is near 1, Vzz's sign and axis say little."]}, "run_times": {"this_property": ["r²SCAN+rVV10 single point with electric field gradients, 2 runs (8 atoms): 9 s (784 k-points) and 36 s (1,920 k-points) on 16 vCPUs."]}}